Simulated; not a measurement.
{"layers_of": "iPr-dad", "formula": "C8H16N2", "series": "Only the coverage changes.", "abbreviations": {"iPr-dad": "1,4-diisopropyl-1,4-diazabutadiene, C8H16N2"}, "face": "NiAl(110)", "about": "Part of a network of reactions for the thermal atomic layer deposition of NiAl on itself. The slab was cut from the crystal at rev-vdW-DF2's lattice (a = 2.881 Å), and is 6.2 Å thick, with its lowest 50% of atoms held and Al and Ni outermost. In rev-vdW-DF2 it had the lowest surface energy of 8 endings of 5 low-index faces that aren't polar, each in its smallest cell, at chemical potentials midway between those of the film's equilibria with its two neighbouring solids. In rev-vdW-DF2's tests of this slab with Cl, CO and an adatom, a finer k-mesh than the energies' moved an energy of adsorption by up to 0.02 eV (1.2%), a wider cell (where the site was the same) by 0.01 eV (1.1%), and more held layers by 0.04 eV (2.9%), where the percentages are of those energies' mean size.", "method": "Plane-wave PAW DFT in our DFT code. rev-vdW-DF2 made the structures and vibrations, from starts that learned potentials proposed, and r²SCAN+rVV10, optB88-vdW and RPBE are single points on those structures. optB88-vdW is close kin to rev-vdW-DF2, so their agreement shows little. RPBE has no dispersion, so it binds large fragments too weakly, to the slab and to each other. A star marks what is adsorbed. Energies are electronic, with no zero-point energy unless they say so. PET-MAD ran with D3 dispersion. The slab is Al56Ni56, with its lowest 56 atoms held, in a cell of 1.64 nm² by 27.5 Å, with a dipole correction. Its k-mesh is 2×2 shifted for structures and 3×3 for energies, which are extrapolated from a Gaussian smearing of 0.2 eV. Each energy had a search for lower electronic states. rev-vdW-DF2's also tested for a magnet, and the other methods have spin only where it found one. Each layer is the lowest that was found with every copy whole and touching the slab, and with no atom of the slab over about 1.8 Å from its site. It has to repeat with the cell, so an order that doesn't fit is missed. Copies may not come within bonding distance, of about 1.25 single bonds, except by metal, Si or B atoms, or as bare P. Nothing here tests a layer against breaking up, or against a compound of the film. The cell holds only a few copies, and some counts can't pack evenly in it. So where the binding jumps, and by how much, depends on the cell as well as on the ligand. ", "known_errors": ["Against 9 binding energies of H, O and small molecules on Ru, Rh and Ir, derived from measurements, the mean absolute error was 0.33 eV (29% of the mean size) in rev-vdW-DF2, 0.49 (43%) in r²SCAN+rVV10, 0.33 (29%) in optB88-vdW and 0.29 (25%) in RPBE. In rev-vdW-DF2, all of them were too strong. RPBE's error is mostly that of NH₃ and two alkanes, which it binds too weakly or not at all. In rev-vdW-DF2, 7 differences between them of over 0.2 eV (0.61 on average) were 25% off, and 100% had the right sign. So rev-vdW-DF2 missed our pass mark (0.2 eV and 25%, with differences under 50% off and 85% right in sign). Trends between faces are barely tested. No measured case had a halogen, a precursor or a large ligand, or was on Mo or a compound.", "Against the 7 densest layers seen in vacuum on Ru and Rh, the mean absolute error was 0.10 of a layer (17% of the mean size) in rev-vdW-DF2, 0.14 (23%) in r²SCAN+rVV10, 0.10 (17%) in optB88-vdW and 0.08 (14%) in RPBE. Ours end where one more molecule binds by under 30 kT, partly at assumed temperatures, and Cl's and Br's were 56% and 31% too dense in rev-vdW-DF2, though slow sticking may limit the measured ones. Against 2 measured falls of binding with coverage on Ru, the mean absolute error was 0.18 eV (41% of the mean size) in rev-vdW-DF2, 0.15 (34%) in r²SCAN+rVV10, 0.18 (40%) in optB88-vdW and 0.07 (16%) in RPBE. So rev-vdW-DF2 met our pass mark (20% in the layers, and 0.2 eV and 50% in the falls). No measured case was of a large ligand, or on Mo or a compound.", "For 42 random fragments and faces, a search twice as long from another seed differed by 0.010 eV a copy on average over 216 counts (4% of their mean change with coverage), and 0.24 at worst, where no atom of the slab had moved by over 0.8 Å. Where one had, it was 0.037 eV a copy on average over 69 counts (11% of their mean change with coverage), and 0.23 at worst.", "In 54 random cases with no spin in the narrower cells, VASP's r²SCAN+rVV10 gave the changes in a copy's mean energy with coverage within 0.011 eV of this program's on average (2.4% of their mean size), and 0.05 eV at worst."], "search": "At each count the learned potential PET-MAD began 48 to 96 relaxations, of ordered and random arrangements and of changes to the lowest. Another learned potential also ranked the lowest, with short anneals. DFT relaxed up to 5 of each count, and a lower one may exist.", "reaction": "iPr-dad(g) → iPr-dad*", "how_to_read": "A further copy's energy is the mean for those added since the row before. Structures have z from the clean slab's highest atom, and leave out H. Distances between copies leave out H.", "clean_face_in_rev-vdW-DF2": {"sides_Å": [[14.11, 0.0], [-4.7, 11.64]], "repeats_of_its_smallest_cell": 14, "work_function_eV": 4.87, "highest_atoms_Å": "Al 7.06 7.49 -2.12; Al 9.41 4.16 -2.12; Al 11.76 0.83 -2.12; Al 4.70 5.82 -2.12; Al 7.06 2.50 -2.12; Al 4.70 10.81 -2.12; Al 0.00 7.49 -2.12; Al 2.35 4.16 -2.13; Al 4.70 0.83 -2.12; Al 2.35 9.15 -2.12; Al 11.76 5.82 -2.13; Al 0.00 2.50 -2.12; Al -2.35 10.81 -2.12; Al 9.41 9.15 -2.12; Ni 7.05 9.98 -2.16; Ni 9.41 6.65 -2.16; Ni 11.76 3.33 -2.16; Ni 4.70 8.32 -2.16; Ni 7.05 4.99 -2.16; Ni 9.41 1.67 -2.16; Ni 0.00 9.98 -2.16; Ni 2.35 6.65 -2.15; Ni 4.70 3.33 -2.16; Ni 7.05 0.00 -2.16; Ni -2.35 8.32 -2.16; Ni 0.00 4.99 -2.16; Ni 2.35 1.66 -2.16; Ni 14.11 0.00 -2.16; Al 5.88 9.15 0.00; Al 8.23 5.82 0.00; Al 10.58 2.50 0.00; Al 3.53 7.49 0.00; Al 5.88 4.16 0.00; Al 8.23 0.83 0.00; Al -1.18 9.15 0.00; Al 1.17 5.82 0.00; Al 3.53 2.50 0.00; Al 1.17 10.81 0.00; Al 10.58 7.49 0.00; Al -1.18 4.16 0.00; Al 1.17 0.83 0.00; Al 8.23 10.81 0.00; Ni 8.23 8.32 -0.20; Ni 10.58 4.99 -0.20; Ni 12.93 1.66 -0.20; Ni 5.88 6.65 -0.20; Ni 8.23 3.33 -0.20; Ni 10.58 0.00 -0.20; Ni 1.18 8.32 -0.20; Ni 3.52 4.99 -0.20; Ni 5.88 1.67 -0.20; Ni 3.53 9.98 -0.20; Ni -1.18 6.66 -0.20; Ni 1.17 3.33 -0.20; Ni 3.53 0.00 -0.20; Ni -3.53 9.98 -0.20"}, "layers": [{"copies": 1, "per_nm²": 0.6, "each_further_copy_eV": {"rev-vdW-DF2": -2.15, "r²SCAN+rVV10": -2.43, "optB88-vdW": -2.24, "RPBE": 0.02, "range": "2.45 eV, 143% of their mean size (0.28 eV without RPBE)", "signs": "too near zero to tell"}, "in_rev-vdW-DF2": {"copies_by_their_bonds": {"C to 1 Ni; N to 1 Al; N to 1 Al and 1 Ni": 1}, "bonds_to_the_slab_Å": {"C–Ni": "2.08", "N–Al": "1.93 to 1.96", "N–Ni": "2.06"}, "mean_bader_charge_e": -1.28, "work_function_eV": 4.12, "largest_move_of_a_slab_atom_Å": 0.19, "structure_Å": "C 7.49 -1.11 3.84; C 8.46 -0.45 2.88; C 9.71 0.09 3.58; N 7.88 0.63 2.04; C 6.69 1.14 2.31; C 6.12 2.33 1.75; N 6.90 3.52 1.43; C 7.29 4.35 2.62; C 6.09 4.77 3.47; C 8.39 3.70 3.45"}}, {"copies": 2, "per_nm²": 1.2, "each_further_copy_eV": {"rev-vdW-DF2": -2.1, "r²SCAN+rVV10": -2.35, "optB88-vdW": -2.24, "RPBE": 0.21, "range": "2.56 eV, 148% of their mean size (0.25 eV without RPBE)", "signs": "differ, but only by RPBE's"}, "mean_of_all_copies_eV": {"rev-vdW-DF2": -2.12, "r²SCAN+rVV10": -2.39, "optB88-vdW": -2.24, "RPBE": 0.11}, "in_rev-vdW-DF2": {"copies_by_their_bonds": {"C to 1 Ni; N to 1 Al; N to 1 Al and 1 Ni": 2}, "bonds_to_the_slab_Å": {"C–Ni": "2.08", "N–Al": "1.93 to 1.97", "N–Ni": "2.06"}, "to_the_nearest_other_copy_Å": "4.25", "mean_bader_charge_e": -1.31, "work_function_eV": 3.62, "largest_move_of_a_slab_atom_Å": 0.21, "structure_Å": "C 5.23 -2.70 3.96; C 6.15 -2.08 2.92; C 7.44 -1.54 3.54; N 5.55 -1.02 2.09; C 4.36 -0.52 2.36; C 3.77 0.65 1.77; N 4.53 1.85 1.45; C 4.91 2.68 2.64; C 3.71 3.06 3.51; C 6.04 2.06 3.46; C 12.28 -2.68 3.97; C 13.21 -2.08 2.92; C 14.51 -1.54 3.53; N 12.60 -1.02 2.09; C 11.41 -0.52 2.36; C 10.82 0.65 1.77; N 11.58 1.85 1.45; C 11.97 2.68 2.64; C 10.77 3.06 3.51; C 13.10 2.06 3.45"}}, {"copies": 3, "per_nm²": 1.8, "each_further_copy_eV": {"rev-vdW-DF2": -1.69, "r²SCAN+rVV10": -2.0, "optB88-vdW": -1.91, "RPBE": 1.38, "range": "3.38 eV, 194% of their mean size (0.31 eV without RPBE)", "signs": "differ, but only by RPBE's"}, "mean_of_all_copies_eV": {"rev-vdW-DF2": -1.98, "r²SCAN+rVV10": -2.26, "optB88-vdW": -2.13, "RPBE": 0.54}, "in_rev-vdW-DF2": {"copies_by_their_bonds": {"C to 1 Ni; N to 1 Al; N to 1 Al and 1 Ni": 2, "C to 1 Ni (×2); N to 1 Al; N to 1 Al and 1 Ni": 1}, "bonds_to_the_slab_Å": {"C–Ni": "2.02 to 2.15", "N–Al": "1.92 to 1.99", "N–Ni": "2.09 to 2.11"}, "to_the_nearest_other_copy_Å": "3.36 to 3.46", "mean_bader_charge_e": -1.36, "work_function_eV": 3.29, "largest_move_of_a_slab_atom_Å": 0.29, "structure_Å": "C 3.21 6.71 3.41; C 2.12 7.51 2.71; C 1.40 8.44 3.69; N 2.61 8.22 1.49; C 3.20 9.57 1.74; C 4.44 9.62 2.53; N 5.61 9.28 2.08; C 6.79 9.23 2.98; C 7.11 10.60 3.57; C 6.64 8.15 4.05; C 14.41 3.69 3.68; C 13.20 3.03 3.00; C 12.26 2.42 4.03; N 12.58 4.02 2.09; C 11.38 4.49 2.35; C 10.76 5.64 1.74; N 11.51 6.86 1.47; C 11.77 7.68 2.70; C 10.49 8.28 3.29; C 12.53 6.90 3.77; C 2.89 -0.26 3.22; C 2.96 1.17 2.70; C 3.42 2.13 3.79; N 3.81 1.30 1.47; C 5.21 1.12 1.71; C 6.16 2.15 2.00; N 5.98 3.52 1.98; C 6.70 4.30 3.02; C 8.12 3.82 3.31; C 5.92 4.38 4.34"}}, {"copies": 4, "per_nm²": 2.4, "each_further_copy_eV": {"rev-vdW-DF2": 0.7, "r²SCAN+rVV10": 0.25, "optB88-vdW": 0.53, "RPBE": 5.25, "range": "5.00 eV, 297% of their mean size (0.45 eV without RPBE)", "signs": "agree"}, "mean_of_all_copies_eV": {"rev-vdW-DF2": -1.31, "r²SCAN+rVV10": -1.63, "optB88-vdW": -1.47, "RPBE": 1.71}, "in_rev-vdW-DF2": {"copies_by_their_bonds": {"C to 1 Ni; N to 1 Al; N to 1 Al and 1 Ni": 2, "C to 1 Ni (×2); N to 1 Al and 1 Ni; N to 2 Al": 1, "C to 1 Al and 2 Ni; C to 1 Ni; H to 1 Ni; N to 1 Al; N to 2 Al": 1}, "bonds_to_the_slab_Å": {"C–Al": "2.44", "C–Ni": "1.98 to 2.26", "H–Ni": "1.81", "N–Al": "1.86 to 2.16", "N–Ni": "2.06 to 2.28"}, "to_the_nearest_other_copy_Å": "3.12 to 3.15", "mean_bader_charge_e": -1.53, "work_function_eV": 2.92, "largest_move_of_a_slab_atom_Å": 0.37, "structure_Å": "C 8.33 1.14 3.58; C 8.98 2.18 2.67; C 9.98 2.98 3.49; N 9.55 1.60 1.42; C 10.60 0.59 1.53; C 11.96 1.16 1.75; N 12.99 0.24 1.80; C 13.97 0.42 2.91; C 14.61 -0.91 3.23; C 13.34 0.95 4.20; C 4.07 -0.26 3.51; C 3.28 0.72 2.67; C 2.80 1.88 3.52; N 4.01 1.17 1.44; C 5.47 1.37 1.65; C 5.71 2.49 2.57; N 5.70 3.73 2.21; C 5.83 4.76 3.26; C 7.25 4.77 3.79; C 4.87 4.59 4.44; C 3.27 7.30 3.66; C 2.13 7.63 2.70; C 1.07 8.42 3.45; N 2.56 8.28 1.44; C 3.09 9.64 1.67; C 4.26 9.71 2.53; N 5.43 9.23 2.24; C 6.51 9.27 3.26; C 6.16 9.94 4.59; C 6.99 7.86 3.54; C 1.35 4.70 3.55; C 0.07 4.24 2.88; C -1.03 4.39 3.92; N -0.27 4.96 1.60; C -1.04 6.16 1.75; C -2.46 6.12 1.57; N -3.34 7.13 1.95; C -3.52 7.56 3.34; C -2.32 8.31 3.93; C -3.92 6.44 4.30"}}, {"copies": 5, "per_nm²": 3.0, "each_further_copy_eV": {"rev-vdW-DF2": 3.99, "r²SCAN+rVV10": 3.92, "optB88-vdW": 3.73, "RPBE": 6.37, "range": "2.64 eV, 59% of their mean size (0.26 eV without RPBE)", "signs": "agree"}, "mean_of_all_copies_eV": {"rev-vdW-DF2": -0.25, "r²SCAN+rVV10": -0.52, "optB88-vdW": -0.43, "RPBE": 2.65}, "in_rev-vdW-DF2": {"copies_by_their_bonds": {"C to 1 Ni; N to 1 Al (×2)": 1, "C to 1 Al and 1 Ni; H to 1 Ni; N to 1 Al and 1 Ni": 1, "C to 1 Al and 1 Ni; N to 1 Al": 1, "C to 1 Ni (×2); N to 1 Al; N to 1 Al and 1 Ni": 1, "C to 1 Ni; N to 2 Al": 1}, "bonds_to_the_slab_Å": {"C–Al": "2.31 to 2.37", "C–Ni": "2.00 to 2.27", "H–Ni": "1.81", "N–Al": "1.86 to 2.05", "N–Ni": "2.00 to 2.12"}, "to_the_nearest_other_copy_Å": "2.93 to 3.07", "mean_bader_charge_e": -1.3, "work_function_eV": 3.4, "largest_move_of_a_slab_atom_Å": 0.42, "structure_Å": "C 10.76 7.12 3.99; C 11.74 7.21 2.81; C 12.97 6.46 3.21; N 11.21 6.66 1.53; C 10.68 5.29 1.68; C 9.47 5.10 2.48; N 8.30 5.51 2.13; C 7.18 5.47 3.11; C 6.54 4.12 3.22; C 7.56 5.92 4.52; C 3.60 0.98 6.04; C 3.52 2.25 5.19; C 4.11 3.42 5.99; N 4.25 2.10 3.93; C 3.72 1.42 2.97; C 4.28 0.96 1.69; N 5.71 0.80 1.43; C 6.53 1.07 2.65; C 7.96 1.47 2.41; C 6.43 -0.10 3.60; C 10.84 1.11 5.68; C 10.27 2.39 5.07; C 10.36 3.52 6.11; N 10.95 2.82 3.85; C 11.22 2.00 2.88; C 12.17 2.30 1.80; N 12.99 3.46 1.85; C 14.03 3.63 2.87; C 15.22 2.71 2.72; C 13.65 3.55 4.37; C 9.01 11.40 3.78; C 9.91 11.08 2.59; C 11.13 10.38 3.16; N 9.26 10.34 1.47; C 8.93 8.99 1.74; C 7.61 8.49 1.84; N 6.42 9.25 1.90; C 6.12 9.92 3.17; C 4.65 10.28 3.24; C 6.52 9.12 4.41; C 1.51 8.82 6.08; C 0.28 9.29 5.29; C -0.99 8.83 6.01; N 0.22 9.02 3.83; C 1.21 8.41 3.32; C 1.68 8.24 1.90; N 2.30 6.90 1.61; C 3.01 6.14 2.71; C 4.21 6.87 3.25; C 2.17 5.68 3.92"}}], "denser_layers": "The search stopped once further copies bound over 3.5 eV more weakly than a lone one on PET-MAD. Beyond 4 in the cell further copies are unbound against iPr-dad(g) in every method, so those rows are forced packings. A real layer may saturate well before that.", "lower_structures": ["In rev-vdW-DF2, with 5 in the cell, a start in which a copy rose out of contact with the slab ended 2.83 eV a cell lower, so that layer is at best metastable."], "whether_the_methods_agree_on_further_copies": {"margin_eV": 0.05, "on_each_member's_sign": {"agree": 2, "disagree": 2, "too_close_to_tell": 1}, "on_each_pair's_order": {"agree": 9, "disagree": 0, "too_close_to_tell": 1}}, "run_times": ["a search for a fragment's layers with the learned potential PET-MAD (268 atoms): 5,467 s on 16 vCPUs (AMD EPYC).", "anneals by molecular dynamics, and relaxations with a learned potential, and not DFT, 5 runs (138 to 242 atoms): 66 to 91 s each on one shared H100.", "relaxations with a learned potential, and not DFT, 5 runs (138 to 242 atoms): 1 to 5 s each on one shared H100.", "rev-vdW-DF2 relaxation of a slab in our DFT code, 23 runs (112 to 242 atoms): 39 to 1,539 s each on 16 vCPUs (AMD EPYC).", "rev-vdW-DF2 single point on a slab in our DFT code, with a search for lower electronic states, 5 runs (112 to 190 atoms): 33 to 855 s each on 16 vCPUs (AMD EPYC).", "r²SCAN+rVV10 single point on a slab in our DFT code, with a search for lower electronic states, 4 runs (112 to 190 atoms): 213 to 558 s each on 16 vCPUs (AMD EPYC).", "optB88-vdW single point on a slab in our DFT code, with a search for lower electronic states, 4 runs (112 to 190 atoms): 73 to 150 s each on 16 vCPUs (AMD EPYC).", "RPBE single point on a slab in our DFT code, with a search for lower electronic states, 4 runs (112 to 190 atoms): 48 to 118 s each on 16 vCPUs (AMD EPYC).", "rev-vdW-DF2 single point on a slab in our DFT code, with a search for lower electronic states, 2 runs (216 to 242 atoms): 365 to 391 s each on 32 vCPUs (AMD EPYC).", "r²SCAN+rVV10 single point on a slab in our DFT code, with a search for lower electronic states, 2 runs (216 to 242 atoms): 258 to 270 s each on 32 vCPUs (AMD EPYC).", "optB88-vdW single point on a slab in our DFT code, with a search for lower electronic states, 2 runs (216 to 242 atoms): 88 to 95 s each on 32 vCPUs (AMD EPYC).", "RPBE single point on a slab in our DFT code, with a search for lower electronic states, 2 runs (216 to 242 atoms): 75 s each on 32 vCPUs (AMD EPYC)."]}